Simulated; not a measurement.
{"formula": "CaAgPO4", "space_group": "Cmcm", "property": "band gap under pressure", "method": {"name": "r²SCAN, from cells of slightly less and more volume with the shape and atoms relaxed, at 0 K", "program": "dft", "known_error": "In our tests of r²SCAN on nine mostly stiff crystals without moments, the gap's dE/d ln V was on average 1.0 eV from the measured one and its dE/dP 7 meV per GPa, though a soft crystal's error per GPa can be many times that."}, "notes": ["The remaining notes are on the crystal's structure and ground state.", "r²SCAN puts Cu's and Ag's filled d levels too high, so such a compound's gap is typically 0.8 to 1.5 eV too narrow, and can close."], "caution": "Some of these results are doubtful; see the notes after them.", "structure": {"cell": {"a": 5.625, "b": 9.147, "c": 6.992}, "sites": [["Ag", "4c", 0, 0.3144, 0.25], ["Ca", "4a", 0, 0, 0], ["P", "4c", 0, 0.6554, 0.25], ["O", "8f", 0, 0.2467, 0.5721], ["O", "8g", 0.2236, 0.5541, 0.25]], "relaxed_in": "r²SCAN", "starting_structure": "a calculated one, made by putting other elements into a structure from the Materials Project or the Crystallography Open Database and relaxing it with the learned potential PET-OMat"}, "values": {"gap_slope_with_pressure_meV_per_GPa": 9.5, "gap_slope_with_log_volume_eV": -0.97, "least_direct_gap_slope_with_log_volume_eV": -2.74, "hydrostatic_bulk_modulus_GPa": 103}, "ground_state": {"method": "r²SCAN", "program": "dft", "energy_above_hull_meV_per_atom": 21, "band_gap_eV": 2.54, "magnetic_order": "none"}, "notes_on_the_results": {"notes": ["With 2% less and more volume (steps of 0.02 in ln V), and the shape and atoms relaxed, the pressure changes by +2.16 and −1.95 GPa, which is a bulk modulus of 103 GPa. Each 1% of volume changes a by 0.40%, b by 0.27% and c by 0.32%.", "The r²SCAN gap changes by +20 meV when squeezed and by −19 meV when stretched, so dE/d ln V is −0.97 eV and dE/dP is 9.5 meV per GPa.", "The least direct gap changes by +55 meV when squeezed and by −55 meV when stretched, so its dE/d ln V is −2.74 eV and its dE/dP is 26.7 meV per GPa.", "A slope of under 1 eV in the volume is within the method's error, so even its sign is unsure."]}, "run_times": {"this_property": ["r²SCAN relaxation in a fixed cell, 8 runs (14 atoms, 240 k-points): from 8 s (1 step) to 28 s (5 steps) on 16 vCPUs, summing to 2.1 min.", "r²SCAN single point with band energies, 3 runs (14 atoms): from 13 s (60 k-points, bands at 34 k-points) to 13 s (48 k-points, bands at 41 k-points) on 4 vCPUs (AMD EPYC), summing to 39 s.", "Together these used 37 vCPU-minutes."]}}